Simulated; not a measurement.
{"formula": "Sr(OH)2", "space_group": "Pnma", "property": "relaxed structure and ground state", "method": {"name": "LDA", "program": "dft", "in_general": "The crystal is relaxed with density functional theory in a plane-wave PAW code, using LDA, the local density approximation, with spin. DFT starts from a learned potential's guess (PET-MAD or PET-OMat) where that lies near the starting structure, and from the starting structure too where the guess goes far. A few collinear magnetic orders are tried wherever a moment survives, and the relaxation keeps the starting symmetry unless such an order lowers it. All this is at 0 K, for perfectly ordered crystals, without zero-point energy, spin–orbit coupling, a Hubbard U or long-range dispersion forces.", "caveats": ["Its PAW files were made for PBE, and in tests two programs' LDA formation energies typically differed by 0.01 eV per atom, and by 0.02 in oxides."]}, "values": {"volume_Å3_per_atom": 10.62, "density_g_per_cm3": 3.8, "formation_energy_eV_per_atom": -2.121, "band_gap_eV": 4.23, "least_direct_gap_eV": 4.49, "magnetic_order": "none"}, "structure": {"cell": {"a": 9.594, "b": 3.805, "c": 5.821}, "sites": [["Sr", "4c", 0.1585, 0.25, 0.1063], ["O", "4c", 0.3802, 0.25, 0.8835], ["O", "4c", 0.3931, 0.25, 0.3452], ["H", "4c", 0.4054, 0.25, 0.1745], ["H", "4c", 0.4818, 0.25, 0.8698]], "relaxed_in": "LDA", "starting_structure": "a calculated one from the Materials Project", "before_relaxation": {"space_group": "Pnma", "cell": {"a": 9.838, "b": 3.913, "c": 6.011}, "sites": [["Sr", "4c", 0.1595, 0.25, 0.1024], ["O", "4c", 0.3752, 0.25, 0.8731], ["O", "4c", 0.3937, 0.25, 0.3457], ["H", "4c", 0.4079, 0.25, 0.1849], ["H", "4c", 0.4735, 0.25, 0.8713]]}}, "notes_on_the_results": {"notes": ["Relaxed Sr(OH)₂: space group Pnma, 20 atoms in the primitive cell, 10.62 Å³ per atom, 3.80 g/cm³", "Neighbours: Sr has 7 O at 2.48 to 2.65 Å. O1 has 1 H at 0.98 Å and 3 Sr (1 at 2.49 and 2 at 2.52 Å). O2 has 1 H at 1.00 Å and 4 Sr (2 at 2.48, 1 at 2.56 and 1 at 2.65 Å). H1 has 1 O at 1.00 Å, and faces 1 O at 1.71 Å (O–H···O 165°). H2 has 1 O at 0.98 Å, and faces 2 O at 2.57 Å (O–H···O 120°). The shortest Sr–Sr distance is 3.80 Å.", "Formation energy: −2.121 eV per atom, from fcc Sr (space group Fm-3m), O₂ molecules and H₂ molecules.", "Magnetism: no moments survive from a start with parallel spins.", "Band gap (LDA): 4.23 eV, indirect, from a point near k = (0, 0, 0.47) to Γ. The least direct gap is 4.49 eV, at Γ. Here k is in the reciprocal axes of the conventional cell."]}, "run_times": {"this_calculation": ["LDA single point, 2 runs (20 atoms): 5 s (40 k-points, spin-polarised) and 6 s (180 k-points) on 4 vCPUs (AMD EPYC).", "LDA relaxation (20 atoms, 40 k-points, 9 steps): 8 s on 4 vCPUs (AMD EPYC).", "LDA single point with band energies, 2 runs (20 atoms, 40 k-points): 5 s (bands at 15 k-points) and 8 s (bands at 84 k-points) on 4 vCPUs (AMD EPYC).", "Together these used 2.1 vCPU-minutes."]}}